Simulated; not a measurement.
{"formula": "BaC2", "space_group": "I4/mmm", "property": "the cohesive energy", "method": {"name": "diffusion Monte Carlo on cohesion, starting from the crystal as relaxed in r²SCAN", "program": "QMCPACK 4.4.0; Quantum ESPRESSO 7.5", "as_run": ["QMCPACK calculated the energy by diffusion Monte Carlo, with the nodes of LDA's orbitals, for the structure that r²SCAN relaxed, and moved no atom."], "by_quantity": ["cohesive energy: diffusion Monte Carlo"], "in_general": "Fixed-node diffusion Monte Carlo on LDA's orbitals with ccECP pseudopotentials, extrapolated from two supercells and two time steps, without vibrations or spin–orbit coupling. In our tests this set-up missed twelve simple crystals' measurements without zero-point energy (Goldzak et al., 2022) by 0.05 eV per atom on average and 0.12 at most. r²SCAN's average was 0.06. This set-up missed some compounds of Ti or later groups' metals by up to 0.8. Quantum ESPRESSO gives the crystal's orbitals and size corrections, and QMCPACK its energy. The free atoms are QMCPACK's on PySCF's orbitals, or PySCF's alone for H, Li, Be, Na and Mg. Our own scripts extrapolate the energies.", "caveats": ["The error is that of the walks' statistics and of the extrapolation from two supercells to an endless crystal, with an allowance for the fixed nodes and the pseudopotentials. That allowance, 0.06 eV per atom, mostly cancels between two forms of one formula. But a run scatters by about 0.02, or about its statistical error where that is larger, and such scatter doesn't cancel."]}, "notes": ["QMCPACK calculated the energy by diffusion Monte Carlo, with the nodes of LDA's orbitals, for the structure that r²SCAN relaxed, and moved no atom.", "The error is that of the walks' statistics and of the extrapolation from two supercells to an endless crystal, with an allowance for the fixed nodes and the pseudopotentials. That allowance, 0.06 eV per atom, mostly cancels between two forms of one formula. But a run scatters by about 0.02, or about its statistical error where that is larger, and such scatter doesn't cancel. The statistical error is a chosen aim, which longer walks would lower."], "structure": {"cell": {"a": 4.378, "c": 7.243}, "sites": [["Ba", "2a", 0, 0, 0], ["C", "4e", 0, 0, 0.4134]], "relaxed_in": "r²SCAN", "starting_structure": "a calculated one from the Materials Project"}, "values": {"cohesive_energy_by_diffusion_Monte_Carlo_in_eV_per_atom": 5.85, "correction_by_diffusion_Monte_Carlo_to_the_cohesive_energy_in_eV_per_atom": 0.01}, "notes_on_the_results": {"notes": ["Cohesive energy by diffusion Monte Carlo: 5.85 ± 0.07 eV per atom, from free atoms with the same pseudopotentials, without zero-point motion.", "r²SCAN itself gives 5.84 eV per atom, so the correction by diffusion Monte Carlo is 0.01 ± 0.07.", "The walks were in supercells of 12 and 48 atoms at a time step of 0.025 Ha⁻¹, and in the smaller at 0.05 too. Their cohesive energies were first corrected in LDA, by +0.210 and −0.002 eV per atom for their k-points, and by −0.469 and −0.117 for their size, after Kwee, Zhang and Krakauer (2008). The extrapolation to an endless crystal then changes the larger's by +0.016, and that to no time step by −0.014. The walks' statistics alone give an error of 0.023."], "on_the_method": {"uncertainty_of_the_calculation": {"cohesive energy": "0.07 eV per atom"}}}, "run_times": {"this_calculation": ["Quantum ESPRESSO, LDA ground states without and with the KZK finite-size correction (3 atoms, 6×6×6 k-mesh, 240 Ry cutoff): 35 s on 16 vCPUs (AMD EPYC)."]}}